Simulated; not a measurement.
{"material": "amorphous Si₆₀La₂₆Al₁₄ oxide", "family": "silicate glasses and oxynitrides", "design": {"base": "Si", "second": "La", "second_percent": 26, "third": "Al", "third_percent": 14, "fourth": null, "fourth_percent": 0, "nitrogen": 0}, "nominal_atomic_percent": {"Al": 5.0, "La": 9.29, "O": 64.29, "Si": 21.43}, "method": "The learned potential PET-MAD-S 1.6 cooled 6 melts of about 98 atoms (starting temperature 3900 to 4300 K) at 85 to 95 K/ps, with its pressure corrected to DFT's, to 45% of their starting temperature, and then to 300 K in a few ps. r²SCAN+rVV10 then relaxed each glass's atoms and volume at 0 K. Springs kept the hot anions from pairing. So fast a quench leaves more disorder than a real glass has, and the composition may really crystallise or unmix. VASP then calculated the cells in r²SCAN+rVV10 at one k-point, without spin. A cell counts as relaxed if no force is over 0.15 eV/Å. A learned potential proposes how the ions follow a strain or a field, and directions in which it slides are pinned. That can leave one cell's modulus a fifth too high. The moduli are Voigt's averages, an upper bound. Neighbours are counted within 1.32 times the cation's usual distance to its three nearest anions, and their means are over the cations. The mean bond length averages each kind of bond's median. The formation energy is from the elements' crystals and molecules, whose runs had their own cutoff and k-meshes, with no correction. ε∞ and the Born charges are plain r²SCAN's. The spectrum is VASP's r²SCAN+U, with a U of 3 eV on La's 4f shell, in Dudarev's form. It is of independent electrons on a 2×2×2 mesh, with the empty bands raised by HSE06's shift from r²SCAN+U's levels. Tauc's line is fitted where α is 30,000 to 200,000 per cm, and no gap is given where it ends well below the cells' lowest transitions. The index is at 633 nm, from ε∞ in a finite field, with that spectrum's dispersion.", "check_against_measurements": {"summary": "Against measurements on dense films and bulk glasses of oxides and oxynitrides, this method's mean error, and its root-mean-square error in a change, were: density 1% low and 5% (45 cases); Young's modulus 18% low and 21% (29 cases); index 1% high and 3% (34 cases); dielectric constant κ 3% low and 37% (76 cases); Tauc gap 13% low and 23% (31 cases, and 1 with no value). Over amorphous materials of all sorts, they were 1% high and 2% for 50 bond lengths, and 1% high and 13% for 53 coordination numbers. No formation energy or thermal conductivity was compared. Those cases had no U on La, so the Tauc gap and the index with it haven't been compared with measurements.", "properties": {"density": {"bar": "met", "least_change_taken_as_resolved": "12%"}, "Young's modulus": {"bar": "missed, with an error in a change of 21% (23% among films), against a bar of 11% and 64% for predicting no change", "least_change_taken_as_resolved": "26%"}, "refractive index": {"bar": "missed, with an error in a change of 4.1% among films, against a bar of 3.5% and 19% for predicting no change", "least_change_taken_as_resolved": "7%"}, "dielectric constant κ": {"bar": "missed, with an error in a change of 37% (45% among films), against a bar of 15% and 90% for predicting no change", "least_change_taken_as_resolved": "57%"}, "Tauc gap": {"bar": "missed, with an error in a change of 23%, against a bar of 9% and 39% for predicting no change", "least_change_taken_as_resolved": "26%"}, "mean bond length": {"bar": "missed, with an error in a change of 2.7% among films, against a bar of 2% and 22% for predicting no change", "least_change_taken_as_resolved": "4%"}, "mean coordination number": {"bar": "missed, with an error in a change of 13% (15% among films), against a bar of 10% and 69% for predicting no change", "least_change_taken_as_resolved": "17%"}}}, "density_g_per_cm3": {"mean": 3.619, "standard_error": 0.044, "cells": 6}, "youngs_modulus_gpa": {"mean": 74.733, "standard_error": 2.871, "cells": 6}, "refractive_index": {"mean": 1.672, "standard_error": 0.008, "cells": 4}, "static_dielectric_constant": {"mean": 9.027, "standard_error": 0.089, "cells": 4}, "tauc_gap_ev": {"mean": 6.54, "standard_error": 0.046, "cells": 4}, "mean_coordination": {"mean": 4.824, "standard_error": 0.025, "cells": 6}, "mean_bond_length_angstrom": {"mean": 1.983, "standard_error": 0.001, "cells": 6}, "formation_energy_ev_per_atom": {"mean": -3.222, "standard_error": 0.007, "cells": 6}, "reuss_lower_bound_on_youngs_modulus_gpa": 67.685, "neighbours": {"Al": {"O": {"number": 4.2, "median_distance_angstrom": 1.764}}, "La": {"O": {"number": 7.056, "median_distance_angstrom": 2.527}}, "O": {"Al": {"number": 0.333, "median_distance_angstrom": 1.764}, "La": {"number": 1.008, "median_distance_angstrom": 2.527}, "Si": {"number": 1.339, "median_distance_angstrom": 1.628}}, "Si": {"O": {"number": 4.016, "median_distance_angstrom": 1.628}}}, "spectrum": {"note": "Near and below the gap it includes the defect states that so fast a quench leaves.", "photon_energy_ev": [5.5, 6.0, 6.5, 7.0, 7.5, 8.0, 8.5, 9.0, 9.5], "epsilon_2": [0.0, 0.002, 0.023, 0.159, 0.534, 1.129, 1.823, 2.168, 2.367]}, "notes_on_the_results": {"remarks": ["HSE06's highest filled and lowest empty levels at Γ, which may be a defect's, lie 5.99, 5.88, 6.08, 5.78 eV apart in the cells. It puts the six levels on each side of the gap 1.20 eV further apart, on average, than r²SCAN+U does.", "Tauc's line is fitted to the cells' mean r²SCAN+U spectrum of independent electrons, raised by that much, where α is 30,000 to 200,000 cm⁻¹. α first reaches 10,000 cm⁻¹ at 6.75 eV and 100,000 cm⁻¹ at 7.55 eV.", "The cells' own indices are 1.682, 1.651, 1.687, 1.669, and those cells' mean density is 3.621 g/cm³."]}, "run_times": ["melt and quench on the learned potential PET-MAD-S 1.6 (with VASP's single points, to correct its pressure), 6 runs (98 atoms): 7,410 to 9,268 s each on 4 vCPUs (AMD EPYC).", "r²SCAN+rVV10 relaxation in VASP, 6 runs (98 atoms): 328 to 993 s each on 16 vCPUs (AMD EPYC, Intel Xeon).", "r²SCAN response to a field in VASP, 4 runs (98 atoms): 1,508 to 2,948 s each on 16 vCPUs (AMD EPYC).", "r²SCAN+rVV10 force constants in VASP, 4 runs (98 atoms): 597 to 843 s each on 16 vCPUs (AMD EPYC).", "r²SCAN+rVV10 elastic constants in VASP, 6 runs (98 atoms): 956 to 1,420 s each on 16 vCPUs (AMD EPYC, Intel Xeon).", "HSE06 levels in VASP, 4 runs (98 atoms): 192 to 296 s each on 16 vCPUs (AMD EPYC).", "r²SCAN+U levels in VASP, 4 runs (98 atoms): 146 to 214 s each on 4 vCPUs (AMD EPYC, Intel Xeon).", "r²SCAN+U optical spectrum in VASP, 4 runs (98 atoms): 458 to 833 s each on 16 vCPUs (AMD EPYC, Intel Xeon)."]}